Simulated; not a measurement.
{"formula": "BaLa2PtO5", "space_group": "P4/mbm", "property": "point defect", "of": {"defect": "Pt vacancy"}, "method": {"name": "HSE06 supercell at one k-point, with the atoms held where r²SCAN left them after a search in PBEsol, and corrected for its size", "program": "VASP 6.6.1, with our DFT code for the band gap and the permittivities, and pydefect 0.10.1 for the correction", "known_error": "This sort of defect wasn't checked systematically, but donors' levels deeper than 0.1 eV were 0.3 eV from measured ones on average, and anion vacancies' 0.5 eV; it binds localised holes less deeply than our study in r²SCAN, by up to 2 eV in the widest gaps."}, "notes": ["Charges from +2 to −2 were calculated, in a supercell of 72 atoms whose images lie 11.4 Å apart. There, at one mean-value k-point, away from Γ, VASP relaxed 21 defect structures with PBEsol, and then, with r²SCAN, the best at each charge that the defect held. A relaxation stops, often at its first step in the second functional, once it is predicted to gain under 4 meV more in the first or 8 meV in the second, and that gain is counted. One that runs out of steps may have up to 50 meV left. The size correction (after Kumagai and Oba) uses a static permittivity of 27 to 31 by axis.", "In such a compound of Pt, HSE06's gap may be too wide as well as too narrow, and the levels' depths err with it.", "The remaining notes are on the crystal's structure and ground state.", "In our tests on compounds of Rh, Ir, Pd, Pt or Au with oxygen or a halogen, the gap in r²SCAN was typically 30 to 50% narrower than HSE06's, which may itself be too wide.", "With spin–orbit coupling a gap in r²SCAN is usually too narrow, so it needn't be nearer the real one than the gap without."], "caution": "Some of these results are doubtful; see the notes after them.", "values": {"host_band_gap_eV": 3.67, "stable_charges": null, "transition_levels": [{"charges": "+2/0", "above_valence_band_eV": null, "below_conduction_band_eV": null}, {"charges": "0/-2", "above_valence_band_eV": 0.43, "below_conduction_band_eV": 3.24}]}, "structure": {"cell": {"a": 6.908, "c": 5.945}, "sites": [["Ba", "2a", 0, 0, 0], ["La", "4h", 0.1753, 0.6753, 0.5], ["Pt", "2d", 0, 0.5, 0], ["O", "2b", 0, 0, 0.5], ["O", "8k", 0.3586, 0.8586, 0.2464]], "relaxed_in": "r²SCAN", "starting_structure": "a measured one from the Crystallography Open Database"}, "ground_state": {"method": "r²SCAN", "program": "our DFT code", "energy_above_hull_meV_per_atom": 0, "magnetic_order": "none"}, "notes_on_the_results": {"notes": ["VASP then ran HSE06 on four of the defect's structures and on the perfect cell, with the atoms held. Those are the states that were stable in r²SCAN or might become so, and the hybrid hasn't tested any other charge. The valence-band top is the perfect cell's highest level, moved by r²SCAN's step from its k-point to the true top, and the gap of 3.7 eV is HSE06's by our DFT code. These values leave out spin–orbit coupling, which narrows the ground state's gap by 0.14 eV.", "As the Fermi level rises through the gap, the defect's charge seems to go from +2 to 0, then −2. (+2/0) isn't settled: at a charge of +1, its electron might trap itself in so polar a crystal, and no distortion that would trap it was calculated. Whatever that state's energy, the charges +2 and 0 cross 0.27 eV above the valence-band top and 3.40 eV below the conduction-band bottom. The charge of 0 may not be stable at all, since the state at a charge of +1 may lie lower. (0/−2) lies 0.43 eV above the valence-band top and 3.24 eV below the conduction-band bottom. It takes more than one electron at once, but there the charge −1 lies 0.01 eV higher, so near that a negative U isn't shown.", "Counting from the valence-band top, the study from r²SCAN's energies, in the same gap, has (+2/−1) unsettled at 0.14 eV; (−1/−2) at 0.56 eV. That study's energy at a charge of −1 isn't plain r²SCAN's, whose self-interaction tends to spread a carrier. The trapped hole's energy is taken from its orbital, as calculated in the same structure without that carrier.", "At a charge of −2, its 4 nearest O (at first 2.01 Å away) move about 0.15 Å outwards. At a charge of 0, its 4 nearest O (at first 2.01 Å away) move by up to 0.1 Å outwards and 0.3 Å inwards, and two O have formed a bond of 1.52 Å. At a charge of +2, its 4 nearest O (at first 2.01 Å away) move about 0.35 Å inwards, and 4 atoms have between them formed 2 O–O bonds of 1.51 Å.", "At a charge of 0, HSE06 leaves a force of 0.8 eV/Å, net of any in the perfect cell, on an atom, so that state might gain up to some tenths of an eV by relaxing. With self-interaction taken out, the study in r²SCAN traps a hole 0.56 eV from the valence-band top, at a charge of −1. Methods can differ by half an eV or more on such a carrier, even on one structure.", "At a charge of +1 at least one starting structure didn't settle, or rearranged the whole cell, and is left out. At a charge of 0 or above, the vacancy's holes can bond the anions around it in many ways. So further starting structures brought those anions together, or moved one towards the empty site. The most promising new structures, if any, were also relaxed in r²SCAN, and count where it finds them clearly lower. A still lower one isn't ruled out. Much of the conduction-band bottom lies on La, whose 4f levels r²SCAN misplaces, so the defect's levels are less sure than usual."]}, "run_times": {"this_property": ["Our DFT code, r²SCAN single point (18 atoms, 36 k-points): 10 s on 4 vCPUs (AMD EPYC).", "Our DFT code, HSE06 single point with band energies (18 atoms, 36 k-points, bands at 4 k-points): 2.1 min on 16 vCPUs (AMD EPYC).", "Our DFT code, r²SCAN single point with band energies (18 atoms, 5×5×5 k-mesh, bands at 4 k-points): 15 s on 4 vCPUs (AMD EPYC).", "Our DFT code, r²SCAN DFPT Γ-point phonons, permittivity and Born charges with their ground state (18 atoms, 36 k-points, further k-points of its own for the field's response): 43 s on 16 vCPUs (AMD EPYC).", "pydefect, finite-size charge corrections, 23 runs: 2 to 3 s each on 4 vCPUs (AMD EPYC), summing to 57 s.", "Its runs, timed or not, include those on the perfect crystal, and the semilocal search for the defect's structures."]}}